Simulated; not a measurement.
{"formula": "Ca3Au2Sb2", "space_group": "C2/m", "property": "Mössbauer parameters", "of": {"nucleus": "121Sb"}, "method": {"name": "r²SCAN+rVV10", "program": "dft", "known_error": "In our tests its isomer shifts missed 16 measured ones by 0.5 mm/s on average, and its quadrupole couplings missed 83 measured ones of various elements, three of them Sb's, by 10% in the median."}, "notes": ["The parameters are for atoms at rest. Velocities are for the γ ray of 37.13 keV. The coupling is eQVzz, for the ground level's tabulated quadrupole moment Q of −543 mb (Stone, IAEA, INDC(NDS)-0833, 2021).", "The isomer shift is against InSb, from the density at the nucleus by a straight line that is fitted to the measured shifts of 16 sites. In our tests that line put InSb itself at +0.47 mm/s, and not at zero. How well it ranks similar crystals hasn't been tested.", "Spin–orbit coupling is left out, which can move the gradients at and beside Au and Sb. In our tests it moved some heavy elements' by next to nothing, and Bi's in Bi₂Se₃ by over half."], "structure": {"cell": {"a": 11.222, "b": 4.519, "c": 7.604, "beta": 108.05}, "sites": [["Ca", "2a", 0, 0, 0], ["Ca", "4i", 0.1606, 0, 0.648], ["Au", "4i", 0.3219, 0, 0.0542], ["Sb", "4i", 0.4443, 0, 0.6727]], "relaxed_in": "r²SCAN+rVV10", "starting_structure": "a calculated one from the Alexandria database"}, "values": {"sites": {"Sb": {"isomer_shift_mm_per_s": 0.48, "quadrupole_coupling_mm_per_s": -12.1, "Vzz_1e21_V_per_m2": 27.6, "asymmetry": 0.65, "Vzz_axis": "at 86° to its shortest bond (to Au)"}}}, "ground_state": {"method": "r²SCAN+rVV10", "program": "dft", "energy_above_hull_meV_per_atom": 59, "magnetic_order": "none"}, "notes_on_the_results": {"notes": ["By Löwdin's projections, Sb's valence shell holds 1.62 s and 4.01 p electrons, of which the p orbital along the axis of Vzz holds 1.14 electrons, and the two across it 1.43 each on average. These counts move charge from anions to cations, so they compare only between sites with like neighbours, and to about 0.03 electron. In our tests such counts followed large changes of a gradient, but not always those of about 10%. In a few test crystals an s electron was worth about −19 mm/s of shift, and a p electron +1."]}, "run_times": {"this_property": ["r²SCAN+rVV10 single point with electric field gradients, 2 runs (7 atoms): 16 s (1,200 k-points) and 33 s (2,304 k-points) on 16 vCPUs (AMD EPYC).", "r²SCAN+rVV10 single point (7 atoms, 576 k-points): 19 s on 16 vCPUs (AMD EPYC).", "Together these used 18 vCPU-minutes."]}}